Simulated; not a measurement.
{"formula": "HgB4O7", "space_group": "Pmn2_1", "property": "relaxed structure and formation energy", "method": {"name": "r²SCAN", "program": "dft", "known_error": "On oxides and halides in our tests, it missed measured formation enthalpies by 0.07 eV per atom and volumes by 1% on average. Its competing phases and elements may have used any of our builds. Put on one zero, their energies agreed within 0.13 meV per atom in nine of ten, but about one magnetic run in fifty ended in another state."}, "notes": ["A learned potential took the relaxation's first steps, and DFT finished it. No distortion of lower symmetry was looked for, except any that an order of spins or orbitals brings, so the crystal may be unstable against one.", "The values with spin–orbit coupling rest on a further run, with no atom moved. All the others leave it out.", "The hull is built from a list of measured and predicted phases of these elements, in the same method. Most of those were relaxed by a learned potential and then loosely by DFT, which in a few left the potential's cell as it was.", "A label such as B1 counts that element's sites, in the structure's order.", "The measured crystal that matches it was made under high pressure, and may be only metastable at normal pressure.", "A real form can lie above another if it is made at high pressure or temperature. DFT can also misrank two forms, as r²SCAN puts rutile above anatase, and hcp Co above bcc.", "The gap in r²SCAN is typically 20 to 30% too narrow, by our tests."], "structure": {"cell": {"a": 10.678, "b": 4.39, "c": 4.193}, "sites": [["Hg", "2a", 0, 0.1805, 0], ["B", "4b", 0.1204, 0.6734, 0.4933], ["B", "4b", 0.249, 0.8258, 0.9717], ["O", "2a", 0, 0.7742, 0.3846], ["O", "4b", 0.1343, 0.7287, 0.8321], ["O", "4b", 0.1398, 0.3535, 0.4192], ["O", "4b", 0.2227, 0.8646, 0.3283]], "relaxed_in": "r²SCAN", "before_relaxation": {"source": "a measured one from the Crystallography Open Database", "space_group": "Pmn2_1", "cell": {"a": 10.656, "b": 4.381, "c": 4.187}, "sites": [["Hg", "2a", 0, 0.1802, 0], ["B", "4b", 0.1204, 0.6738, 0.4867], ["B", "4b", 0.2487, 0.8258, 0.9671], ["O", "2a", 0, 0.777, 0.3776], ["O", "4b", 0.1333, 0.7275, 0.8289], ["O", "4b", 0.1385, 0.3518, 0.4122], ["O", "4b", 0.2238, 0.8637, 0.3239]]}}, "values": {"formation_energy_eV_per_atom": -2.187, "energy_above_hull_meV_per_atom": 34, "cohesive_energy_eV_per_atom": 5.95, "band_gap_eV": 2.39, "gap_is_direct": false, "least_direct_gap_eV": 2.58, "density_g_per_cm3": 6.01, "volume_Å3_per_atom": 8.19, "magnetic_order": "none", "formation_energy_with_spin_orbit_eV_per_atom": -2.182, "band_gap_with_spin_orbit_eV": 2.37, "least_direct_gap_with_spin_orbit_eV": 2.54, "dimensions_of_bonding": 3, "is_polar": true, "nearest_neighbours_Å": {"B–O": 1.42, "Hg–O": 2.4}, "neighbours": {"Hg": "5 O (1 at 2.40, 2 at 2.43 and 2 at 2.55 Å) [4 more O at 2.89 to 2.96 Å]", "B1 and B2": "4 O at 1.42 to 1.54 Å", "O1, O2 and O3": "2 B at 1.42 to 1.45 Å (123 to 128° apart) and 1 Hg at 2.40 to 2.55 Å", "O4": "3 B (1 at 1.52, 1 at 1.53 and 1 at 1.54 Å)"}, "lowest_mixture_of_other_formulas": [{"formula": "HgB6O10", "space_group": "P2_1/c", "share_of_atoms": 0.885, "formation_energy_eV_per_atom": -2.311, "structure_is_by_analogy": true}, {"formula": "Hg3(BO3)2", "space_group": "R-3c", "share_of_atoms": 0.115, "formation_energy_eV_per_atom": -1.416, "structure_is_from": "the Materials Project"}], "energy_above_that_mixture_meV_per_atom": 22}, "measured": ["Measured at an unlisted temperature: a = 10.656 Å, b = 4.381 Å and c = 4.187 Å (Huppertz et al., Zeitschrift für Naturforschung B 60, 815, 2005; COD 7209503). That crystal was made under high pressure. The relaxed volume is 0.6% larger. In the measured cell, the relaxed fractional coordinates put every atom within 0.02 Å of its measured place."], "notes_on_the_results": {"notes": ["Through its 5 O, Hg shares corners with 10 B. Through its 4 O, B1 shares corners with 3 Hg and 5 B (B–O–B 117 to 128°). Through its 4 O, B2 shares corners with 2 Hg and 6 B (B–O–B 117 to 128°).", "The formation energy is relative to solid Hg, α-rhombohedral B and O₂ molecules.", "The crystal lies 34 meV per atom above another structure of this formula, one from the Materials Project in space group Pbca. That structure has a formation energy of −2.221 eV per atom and 10.9 Å³ per atom, and is listed with 96 atoms in its primitive cell. On its own mesh of k-points, that structure's gap is 3.2 eV in r²SCAN.", "The relaxed crystal is itself among the listed phases, one from the Materials Project, and the Materials Project or the COD lists a sample in its space group.", "No moments survive from a start with parallel spins.", "The band gap is indirect, from the zone-boundary point k = (0.5, 0.5, 0.5) to Γ. The least direct gap lies at Γ. Here k is in the reciprocal axes of the conventional cell."]}, "run_times": {"relaxation_and_ground_state": ["The learned potential PET-MAD, first guess at the structure, which DFT may not use (24 atoms): 13 s on 4 vCPUs (AMD EPYC).", "r²SCAN single point, 3 runs (24 atoms): from 10 s (32 k-points) to 39 s (196 k-points) on 4 vCPUs (AMD EPYC), summing to 81 s.", "r²SCAN relaxation (24 atoms, 60 k-points, 5 steps): 10 s on 16 vCPUs (AMD EPYC).", "r²SCAN single point with band energies (24 atoms, 60 k-points, bands at 85 k-points): 15 s on 16 vCPUs (AMD EPYC).", "r²SCAN single point with band energies (24 atoms, 60 k-points, bands at 16 k-points): 20 s on 4 vCPUs (AMD EPYC).", "r²SCAN+SOC single point with band energies (24 atoms, 32 k-points, bands at 14 k-points): 23 s on 16 vCPUs (AMD EPYC).", "Together these used 20 vCPU-minutes."]}}